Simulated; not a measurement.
{"formula": "La3Ce2PuN6", "space_group": "C2/m", "property": "magnetic ground state among collinear orders", "method": {"name": "r²SCAN", "program": "dft", "known_error": "On compounds of Ce, Yb and the actinides in our tests, it told rightly whether a magnet has a net moment or is an antiferromagnet in 29 of 41, and gave moments to 30 of 43 that have no magnetic order."}, "notes": ["The moments are spins alone, and a site's is that within a sphere whose radius is about 0.4 of its atom's shortest bond.", "A label such as La1 counts that element's sites, in the structure's order.", "The values with spin–orbit coupling rest on a further run, with no atom moved and the spins started along c. All the others leave it out. A small change in an actinide's spin doesn't show that the coupling matters little.", "The polarisation is averaged over about 0.1 eV.", "r²SCAN leaves the 4f electron of trivalent Ce at the Fermi level, which can make an insulator a metal. A partly filled 4f shell has several states in r²SCAN, and a calculation can end in one that is up to 0.1 eV per atom above the lowest.", "A partly filled 5f shell has several states in r²SCAN, and a calculation can end in one that is up to 0.1 eV per atom above the lowest, with another gap and another ranking of the magnetic orders. In our tests, r²SCAN's volumes for metals with moments on plutonium ran from 6% too small to 10% too large.", "The moments on plutonium are the spins alone, without the orbital moment, which opposes the spin and is usually as large or larger. The real moments on plutonium, and their order, may be quite different, and in many such metals they vanish. With five 5f electrons plutonium's real moment is about 1 μB at most, and with six it is zero, so a larger spin here doesn't mean a larger real moment.", "DFT can miss strong correlation in the 5f bands of plutonium, so the real states at the Fermi level may be quite different.", "r²SCAN can give a metal moments that are too large, or that the real one lacks, and can choose the wrong order.", "The moment on Ce is the spin alone, without the orbital moment, which opposes the spin and is usually larger."], "caution": "Some of these results are doubtful; see the notes after them.", "values": {"magnetic_order": "ferromagnetic", "kind_of_order_is_decided_in_this_method": false, "net_moment_μB_per_formula_unit": 5.78, "magnetisation_T": 0.33, "site_moments_μB": {"La1": 0.03, "La2": 0.03, "Ce": 0.46, "Pu": 4.12, "N1": -0.06, "N2": -0.07}, "spin_polarisation_at_fermi_level_percent": 58, "with_spin_orbit": {"sizes_of_spin_moments_μB": {"Ce": 0.43, "Pu": 3.88}, "net_spin_moment_μB_per_formula_unit": 5.43}, "without_it_on_the_same_k_points": {"sizes_of_spin_moments_μB": {"Ce": 0.44, "Pu": 4.11}, "net_spin_moment_μB_per_formula_unit": 5.7}, "list_of_orders_from_another_structure_or_filling": [{"order": "spins opposed in 2/3 of the Pu–Pu pairs at 6.30 Å, none at 6.33 Å and all at 7.31 Å (0.3 μB on Ce)", "energy_meV_per_magnetic_atom": -30}, {"order": "spins opposed in 2/3 of the Pu–Pu pairs at 6.30 Å, all at 6.33 Å and none at 7.31 Å (0.3 μB on Ce)", "energy_meV_per_magnetic_atom": -26}, {"order": "spins opposed in none of the Pu–Pu pairs at 6.30 Å, all at 6.33 Å and all at 7.31 Å", "energy_meV_per_magnetic_atom": -18.6}, {"order": "parallel spins", "energy_meV_per_magnetic_atom": 0}]}, "structure": {"cell": {"a": 6.293, "b": 10.904, "c": 6.334, "beta": 109.35}, "sites": [["La", "2a", 0, 0, 0], ["La", "4g", 0, 0.3335, 0], ["Ce", "4h", 0, 0.167, 0.5], ["Pu", "2d", 0, 0.5, 0.5], ["N", "4i", 0.2469, 0, 0.7298], ["N", "8j", 0.2397, 0.3349, 0.7271]], "relaxed_in": "r²SCAN", "starting_structure": "a calculated one from the Alexandria database"}, "ground_state": {"method": "r²SCAN", "program": "dft", "energy_above_hull_meV_per_atom": 12}, "notes_on_the_results": {"notes": ["By their coarse meshes of k-points, the list's energies can be several meV off.", "The magnetic order is undecided, since an order that lay near or below parallel spins in rougher runs has no final run on this structure. The values are for the lowest that has one.", "This is the lowest state found from 12 collinear starts. The list's distances and energies, per Pu, are from rougher runs with fewer k-points, on the structure to which parallel spins first relaxed. With the two compared states relaxed and with the full k-points, the best other state lies 5.1 meV per Pu higher. The list leaves out further states, from +2.5 up.", "Parallel spins gain 47 meV per Pu by a distortion that changes the crystal's symmetry, to which an opposed order led. Much of that gain may come from another filling of the f orbitals, and not from the atoms' moves.", "A distortion to a lower symmetry shifts atoms by up to 0.02 Å, which is averaged out in the structure that is given.", "Another order, which lay 18.6 meV per Pu below parallel spins in the rougher runs, has no final run on this state's structure. So their lead may be smaller.", "The list is from before parallel spins gained 47 meV per Pu, so its differences hold much of that gain, and aren't couplings of the spins."]}}